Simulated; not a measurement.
{"formula": "MgAl2Te3Se", "space_group": "P1", "property": "phonon spectrum", "method": {"name": "harmonic phonons by finite displacements in r²SCAN+rVV10", "program": "The DFT code for the forces and phonopy 4.13 for the dynamical matrices, with our own scripts for the force constants, their interpolation and the sums", "known_error": "In our tests of r²SCAN on insulators without moments, the highest optical frequency at Γ, without any longitudinal shift, was typically 1.3% from the measured one (91 crystals) and the entropy at 298 K 1.2% (62), with nine in ten within about 6 and 4%, but one soft polar mode was 30% too low. Those tests had phonopy's usual interpolation, and not this one, which hasn't been tested against measurement. It's least sure for the softest sound waves, which it can make too stiff or too soft, and so for the displacements, above all in layers, chains or molecules."}, "notes": ["The force constants are from frozen waves at 8 distinct wavevectors, on a superlattice that is at least 12 Å across.", "The LO–TO splitting is from Born charges and ε∞ found by perturbation theory with r²SCAN.", "The optical frequencies at Γ are without the shift of the longitudinal modes.", "The sums over the modes are given whether or not the crystal survives to each temperature, and leave out anharmonicity and thermal expansion.", "An instability between the calculated wavevectors could be missed, as could a weak one to a uniform strain.", "The Debye temperature is that of a Debye spectrum with the same mean frequency, and can lie far from the usual one, which rests on the sound waves.", "Wavevectors q are in the reciprocal axes of the conventional cell.", "The values leave out spin–orbit coupling.", "The remaining notes are on the crystal's structure and ground state.", "The gap in r²SCAN+rVV10 is typically 20 to 30% too narrow, by our tests.", "With spin–orbit coupling a gap in r²SCAN+rVV10 is usually too narrow, so it needn't be nearer the real one than the gap without."], "structure": {"cell": {"a": 6.065, "b": 6.126, "c": 7.12, "alpha": 115.15, "beta": 113.92, "gamma": 90.99}, "sites": [["Mg", "1a", 0, 0, 0], ["Al", "1a", 0.5259, 0.5261, 0.0039], ["Al", "1a", 0.7603, 0.286, 0.5198], ["Te", "1a", 0.1463, 0.1438, 0.7357], ["Te", "1a", 0.4037, 0.8854, 0.2825], ["Te", "1a", 0.9043, 0.4293, 0.2813], ["Se", "1a", 0.6249, 0.6222, 0.7473]], "relaxed_in": "r²SCAN+rVV10", "starting_structure": "a calculated one from the Open Quantum Materials Database"}, "values": {"has_imaginary_modes": false, "highest_frequency_cm-1": 371, "optical_frequencies_at_gamma_cm-1": [63, 69, 90, 94, 100, 102, 111, 143, 164, 237, 244, 264, 277, 296, 309, 331, 335, 352], "highest_longitudinal_frequency_at_gamma_cm-1": 363, "frequencies_at_zone_boundary_cm-1": {"q = (0, 1/2, 0)": [37, 51, 61, 68, 72, 80, 84, 97, 107, 116, 133, 156, 238, 245, 267, 280, 306, 316, 329, 341, 365], "q = (1/2, 0, 1/2)": [38, 50, 63, 67, 73, 83, 86, 94, 103, 115, 140, 152, 241, 248, 266, 277, 292, 316, 342, 344, 361], "q = (0, 1/2, 1/2)": [40, 51, 58, 63, 76, 81, 87, 94, 107, 115, 135, 157, 239, 248, 262, 282, 307, 316, 329, 341, 363], "q = (1/2, 1/2, 0)": [40, 48, 52, 59, 59, 66, 84, 87, 110, 125, 150, 158, 240, 249, 268, 279, 312, 318, 335, 344, 358], "q = (1/2, 1/2, 1/2)": [42, 46, 52, 54, 61, 68, 82, 92, 103, 135, 146, 158, 242, 246, 268, 279, 311, 323, 328, 344, 360], "q = (1/2, 0, 0)": [45, 51, 58, 65, 72, 77, 87, 96, 105, 114, 135, 160, 237, 248, 267, 285, 294, 319, 330, 349, 355], "q = (0, 0, 1/2)": [53, 55, 62, 65, 70, 73, 75, 80, 89, 113, 145, 159, 238, 244, 266, 288, 294, 312, 355, 358, 371]}, "dispersion_cm-1": {"(ζ, 0, 0)": {"ζ = 0": [0, 0, 0, 63, 69, 90, 94, 100, 102, 111, 143, 164, 239, 247, 268, 287, 296, 315, 335, 347, 356], "ζ = 1/8*": [15, 19, 26, 64, 69, 86, 93, 98, 103, 112, 143, 163, 238, 247, 267, 287, 296, 316, 334, 348, 355], "ζ = 1/4*": [29, 35, 49, 64, 71, 81, 88, 96, 105, 112, 141, 162, 238, 247, 267, 287, 295, 318, 333, 349, 355], "ζ = 3/8*": [40, 48, 59, 63, 72, 78, 88, 96, 105, 112, 138, 160, 237, 248, 267, 286, 294, 319, 331, 349, 355], "ζ = 1/2": [45, 51, 58, 65, 72, 77, 87, 96, 105, 114, 135, 160, 237, 248, 267, 285, 294, 319, 330, 349, 355]}, "(0, ζ, 0)": {"ζ = 0": [0, 0, 0, 63, 70, 90, 94, 100, 102, 111, 143, 164, 237, 246, 270, 279, 308, 310, 332, 349, 359], "ζ = 1/8*": [14, 19, 28, 62, 71, 85, 93, 99, 103, 112, 143, 163, 237, 245, 270, 279, 308, 310, 333, 348, 360], "ζ = 1/4*": [27, 36, 52, 60, 72, 81, 89, 97, 103, 113, 141, 160, 238, 245, 268, 279, 307, 311, 333, 345, 362], "ζ = 3/8*": [35, 48, 59, 66, 70, 80, 88, 96, 104, 114, 137, 157, 238, 245, 267, 280, 306, 314, 331, 342, 364], "ζ = 1/2": [37, 51, 61, 68, 72, 80, 84, 97, 107, 116, 133, 156, 238, 245, 267, 280, 306, 316, 329, 341, 365]}, "(0, 0, ζ)": {"ζ = 0": [0, 0, 0, 63, 69, 90, 94, 100, 102, 112, 143, 164, 239, 246, 267, 295, 300, 310, 331, 345, 359], "ζ = 1/8*": [17, 17, 25, 63, 69, 87, 92, 97, 99, 113, 145, 162, 239, 245, 267, 294, 298, 311, 335, 348, 359], "ζ = 1/4*": [33, 34, 48, 63, 68, 80, 87, 90, 94, 115, 147, 159, 238, 245, 266, 291, 296, 312, 345, 353, 362], "ζ = 3/8*": [47, 48, 62, 66, 67, 75, 79, 83, 90, 114, 147, 158, 238, 244, 266, 289, 295, 312, 354, 355, 368], "ζ = 1/2": [53, 55, 62, 65, 70, 73, 75, 80, 89, 113, 145, 159, 238, 244, 266, 288, 294, 312, 355, 358, 371]}}, "density_of_states": {"bin_width_cm-1": 20, "percent_of_modes": [0, 3, 11, 15, 10, 7, 3, 8, 1, 0, 0, 3, 7, 7, 5, 7, 5, 8, 3]}, "mean_frequency_cm-1": 178, "mean_frequency_by_element_cm-1": {"Mg": 229, "Al": 289, "Te": 101, "Se": 137}, "debye_temperature_of_the_mean_frequency_K": 342, "widest_gap_cm-1": 73, "branch_groups": [{"branches": 12, "range_cm-1": [0, 164], "kinetic_energy_percent": {"Te": 68, "Se": 21}}, {"branches": 2, "range_cm-1": [237, 253], "kinetic_energy_percent": {"Mg": 81, "Te": 15}}, {"branches": 7, "range_cm-1": [262, 371], "kinetic_energy_percent": {"Al": 73, "Mg": 13}}], "zero_point_energy_meV_per_atom": 33.1, "vibrational_free_energy_meV_per_atom": {"50 K": 32, "100 K": 27, "200 K": 5, "298 K": -27, "600 K": -168, "1000 K": -413}, "vibrational_entropy_J_per_K_mol_atoms": {"50 K": 5.9, "100 K": 14.2, "200 K": 26.9, "298 K": 35.7, "600 K": 52.4, "1000 K": 65.0}, "isochoric_heat_capacity_J_per_K_mol_atoms": {"50 K": 9.0, "100 K": 15.2, "200 K": 21.1, "298 K": 23.0, "600 K": 24.4, "1000 K": 24.8}, "isochoric_specific_heat_at_298_K_J_per_g_K": 0.298, "mean_on_site_force_constant_N_per_m": {"Mg": 82, "Al": 145, "Te": 111, "Se": 119}, "rms_displacement_along_one_axis_at_298_K_Å": {"Mg": 0.13, "Al": 0.114, "Te": 0.116, "Se": 0.116}, "rms_displacement_along_one_axis_at_0_K_Å": {"Mg": 0.063, "Al": 0.055, "Te": 0.042, "Se": 0.047}, "rms_displacement_by_axis_at_298_K_Å": {"Mg": {"a": 0.127, "b": 0.123, "c": 0.136}, "Al": {"a": 0.116, "b": 0.117, "c": 0.111}, "Te": {"a": 0.114, "b": 0.116, "c": 0.118}, "Se": {"a": 0.118, "b": 0.115, "c": 0.108}}}, "ground_state": {"method": "r²SCAN+rVV10", "program": "dft", "energy_above_hull_meV_per_atom": 10, "magnetic_order": "none"}, "notes_on_the_results": {"notes": ["For the interpolation, each force constant, apart from the dipoles' part, which is summed by Ewald's method, is shared among its pair's periodic images, with weights that fall as the seventh power of their distance, and the shares are then adjusted to meet Born and Huang's conditions of rotational invariance and zero stress. That leaves the modes at the superlattice's own wavevectors as they were calculated.", "The zone's boundary is listed only where a wave doubles the cell. The softest mode there has 72% of its kinetic energy on Te, 15% on Se and 10% on Al.", "The dispersion's lines are in the reciprocal axes of the conventional cell, and run from Γ up to the wave that doubles the primitive cell. A point with * is interpolated, which is least sure for the lowest branches, and can make a real mode imaginary, or an imaginary one real. At ζ = 0 the longitudinal modes have their shift for that direction."]}, "run_times": {"this_property": ["r²SCAN+rVV10 single point, 43 runs (7 atoms, 96 k-points): 17 to 29 s each on 4 vCPUs (AMD EPYC), summing to 16 min.", "r²SCAN+rVV10 single point, 147 runs (14 atoms, 48 k-points): 7 to 18 s each on 16 vCPUs (AMD EPYC), summing to 31 min.", "r²SCAN DFPT permittivity and Born charges with their ground state (7 atoms, 96 k-points, further k-points of its own for the field's response): 24 s on 16 vCPUs (AMD EPYC).", "phonopy, phonon spectrum and thermal properties from given force constants (7 atoms): 3 s on 4 vCPUs (AMD EPYC).", "phonopy, phonon spectrum and thermal properties from given force constants (7 atoms): 9 s on 1 vCPU (Intel Xeon).", "phonopy, phonon density of states from given force constants (7 atoms): 4 s on 1 vCPU (Intel Xeon).", "phonopy, phonon dispersion from given force constants (7 atoms): 1 s on 1 vCPU (Intel Xeon).", "Together these used 9.4 vCPU-hours."]}}